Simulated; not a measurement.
{"formula": "PdAs3", "space_group": "Im-3", "property": "Bader charges", "method": {"name": "r²SCAN, with Bader's analysis of the density", "program": "our DFT code", "known_error": "In our tests on over 100 crystals, our DFT code's and VASP's mean charges of an element differed by 0.01 e in the median, and by about 0.3 e at most, in perchlorates, where our DFT code's match a calculation with all the electrons."}, "notes": ["A Bader charge is not an oxidation state: in a salt it's usually smaller, and in an alloy it also counts how the atoms share the space.", "Our own script averages the atoms' charges, and gives any maximum of the density on a bond between two like atoms of a non-metal or metalloid to those atoms.", "Electrons between the atoms, as in an electride, count as an atom's unless the density has a maximum there."], "values": {"mean_charges_e": {"Pd": -0.1, "As": 0.03}, "mean_basin_volumes_Å3": {"Pd": 18.1, "As": 21.0}}, "structure": {"cell": {"a": 8.695}, "sites": [["Pd", "8c", 0.25, 0.25, 0.25], ["As", "24g", 0, 0.1436, 0.3558]], "relaxed_in": "r²SCAN", "starting_structure": "a calculated one, made by putting other elements into a structure from the Materials Project or the Crystallography Open Database and relaxing it with the learned potential PET-OMat"}, "ground_state": {"method": "r²SCAN", "program": "our DFT code", "energy_above_hull_meV_per_atom": 49, "magnetic_order": "none"}, "run_times": {"this_property": ["Our DFT code, r²SCAN single point with Bader charges (16 atoms, 256 k-points): 43 s on 4 vCPUs (Intel Xeon)."]}}